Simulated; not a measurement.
{"step": "H in the O vacancy + H on a nearby anion → the vacancy + H₂, in a cell of charge +2", "site": "a vacancy of O", "place": "1.4 Å into the amorphous InGa₃Zn₂O₈ from interface 1, amorphous InGa₃Zn₂O₈ under amorphous HfO₂", "stack": "amorphous HfO₂ on amorphous InGa₃Zn₂O₈", "series": ["the reactions of one O vacancy (at O213, a vacancy of O) in a stack of amorphous HfO₂ on amorphous InGa₃Zn₂O₈, by the reagent", "the step H in the O vacancy + H on a nearby anion → the vacancy + H₂, in a cell of charge +2, at the O vacancy of amorphous InGa₃Zn₂O₈ in a stack of amorphous HfO₂ on amorphous InGa₃Zn₂O₈, by its depth at interface 1, amorphous InGa₃Zn₂O₈ under amorphous HfO₂", "H in the O vacancy + H on a nearby anion → the vacancy + H₂, in a cell of charge +2, at the vacancy that O213 leaves in a stack of amorphous HfO₂ on amorphous InGa₃Zn₂O₈, and in stacks made from the same glass, by the channel's share of In among In and Ga"], "model": "The clean cell has 260 atoms and is 11.0 × 11.0 Å in the plane. It repeats 14 Å of amorphous InGa₃Zn₂O₈ and 12 Å of amorphous HfO₂, with no vacuum. The periodic stack has 14 Å of amorphous InGa₃Zn₂O₈ and 12 Å of amorphous HfO₂, with two abrupt interfaces and no hydrogen. Both glasses were melted and quenched together, with walls to keep their cations from mixing, on the learned potential NEP89, and then annealed on the learned potential PET-MAD, while a restraint kept the layers from polarising along the normal. This one was chosen from 8 that r²SCAN relaxed, by their energies, gaps, built-in fields and odd coordinations. It was quenched as InGaZnO₄, and Ga then replaced half of the In, evenly in depth and on the sites with fewer neighbours. r²SCAN aged it by keeping whichever of 601 local disturbances lowered it, and relaxed its atoms and its period at a fixed area. The glass rearranged on that replacement, with atoms moving by up to 2.3 Å, so a site may have other neighbours than in the InGaZnO₄ stack. It is one model of many possible local structures.", "method": "Plane-wave PAW DFT in our DFT code, with waves that fade out about a cutoff of 510 eV and end at 561, the one k-point (¼, ¼, ¼) and 0.01 eV of Gaussian smearing. A model of springs sketched routes for this step, with its possible partners and the sides from which they meet. A learned potential followed those, and proposed 3 routes. The meta-GGA r²SCAN took a single point at each one's top, and relaxed the ends of each, with all atoms free in a fixed lattice. It ran a climbing-image nudged elastic band of five inner images on 1 of them. The screened hybrid HSE06 then relaxed that route's ends and band again. The values in the double range-separated hybrid HISS are single points on HSE06's structures. A charge's periodic images are removed by this study's own solution of Komsa and Pasquarello's model for layered dielectrics. A band edge is the bulk's in the same functional, lined up by the potential in its layer. Every functional's start, top and end were solved with a search for lower electronic states. This is one step at one site of one model, and another mechanism can be lower. The energies have no vibrations, tunnelling or temperature.", "known_errors": "Against 10 measured activation energies of H₂'s reaction with dangling bonds and of the H's loss, with zero-point terms, HSE06 was 0.35 eV off on average (16% of their size). That missed our marks, but beat predicting no change between like cases. The others' mean misses were: HISS 0.36 eV (17%), r²SCAN 0.39 eV (18%). At the Si and Ge of a channel, its barriers counted from H₂ in the gas were on average 0.33 eV too low (21%), and its energies to free an H atom 0.48 eV too high (18%). Some of the measured barriers count from H₂ dissolved in the oxide, which could move that first error by 0.1 eV (6%) either way. Those are all in Si, SiGe, SiC or SiO₂, and no other material's, passivant's or step's energy was checked. In 162 cases drawn at random, a wider search from another seed found a top over 0.1 eV lower in r²SCAN for 11, by up to 1.05 eV (65% of its barrier). In 124 cases, VASP's r²SCAN barrier on the same structures differed by 0.01 eV on average (0.9%).", "conventions": "The reaction energy is the end's less the start's. Each is this route's own local minimum, with the reactants or the products side by side, and their lowest form can lie well under it. Atoms keep their numbers in the clean stack, but for added ones and the site's own H, which follow those, and z runs across the layers. Each near atom is given in one periodic image, so a bond may cross the cell's edge. An IAO charge is an atom's charge in our DFT code's intrinsic atomic orbitals. This thin cell's gap is wider than the bulk's, so it can hold a carrier on atoms that it would leave in a thick layer.", "bonds_in_HSE06": {"broken": ["Ga21–H261", "Zn57–O193", "O85–H262"], "formed": ["Zn57–O72", "O85–Hf161", "Hf161–H262", "H261–H262"]}, "barrier_eV": {"HSE06": 0.77, "HISS": 0.76, "r²SCAN": 0.74}, "reverse_barrier_eV": {"HSE06": 0.67, "HISS": 0.72, "r²SCAN": 0.73}, "reaction_energy_eV": {"HSE06": 0.1, "HISS": 0.03, "r²SCAN": 0.01}, "agreement_of_the_functionals": {"spread_of_the_barrier": "0.03 eV, or 4% of HSE06's barrier", "all_give_the_reaction_energy_one_sign": true}, "paths": {"HSE06": {"distance_along_it_angstrom": [0.0, 0.87, 1.94, 2.95, 3.78, 4.81, 5.89], "uncorrected_energy_eV": [0.0, 0.22, 0.76, 0.39, 0.25, 0.12, 0.08], "lengths_angstrom": {"Ga21–H261": [1.73, 2.21, 2.58, 2.84, 3.18, 3.62, 3.62], "Ga33–H261": [2.69, 2.76, 3.04, 3.01, 3.06, 3.32, 3.35], "Zn57–O72": [3.4, 3.36, 3.26, 3.17, 3.0, 2.75, 2.26], "Zn57–O193": [2.06, 2.07, 2.27, 2.49, 2.67, 2.91, 3.29], "O85–Hf161": [3.66, 3.6, 3.52, 3.61, 3.42, 3.17, 2.76], "O85–H262": [0.98, 0.98, 1.25, 2.0, 2.38, 2.84, 2.73], "Hf161–H261": [2.2, 2.05, 2.01, 2.25, 2.27, 2.26, 2.25], "Hf161–H262": [2.83, 2.68, 2.4, 2.23, 2.2, 2.16, 2.15], "H261–H262": [2.09, 1.93, 0.97, 0.76, 0.76, 0.76, 0.76]}}, "r²SCAN": {"distance_along_it_angstrom": [0.0, 0.93, 1.98, 2.86, 4.1, 5.11, 6.13], "uncorrected_energy_eV": [0.0, 0.27, 0.73, 0.36, 0.17, 0.06, 0.01], "lengths_angstrom": {"Ga21–H261": [1.71, 2.2, 2.59, 2.78, 3.3, 3.62, 3.59], "Ga33–H261": [2.67, 2.73, 3.03, 3.02, 3.16, 3.38, 3.39], "Zn57–O72": [3.4, 3.35, 3.29, 3.23, 2.96, 2.6, 2.21], "Zn57–O193": [2.06, 2.08, 2.21, 2.41, 2.69, 3.01, 3.32], "O85–Hf161": [3.68, 3.61, 3.51, 3.66, 3.34, 3.02, 2.67], "O85–H262": [0.98, 0.98, 1.23, 1.96, 2.51, 2.79, 2.7], "Hf161–H261": [2.21, 2.06, 2.01, 2.23, 2.26, 2.27, 2.27], "Hf161–H262": [2.85, 2.68, 2.4, 2.21, 2.18, 2.15, 2.15], "H261–H262": [2.11, 1.92, 0.99, 0.76, 0.76, 0.76, 0.76]}}}, "hydrogen's_vibrations_in_r²SCAN": {"moving_atoms_with_all_others_held": ["H261", "H262"], "harmonic_modes_per_cm": {"start": [733, 887, 960, 1096, 1490, 3353], "top": ["653i", 614, 1052, 1336, 1601, 1759], "end": [292, 486, 581, 770, 1045, 4084]}, "zero_point_energy_to_add_eV": {"barrier": {"H": -0.134, "D": -0.095}, "reverse_barrier": {"H": -0.055, "D": -0.039}, "reaction_energy": {"H": -0.078, "D": -0.055}}}, "rates": {"about": "Estimates as (kT/h) exp(−barrier/kT), with any zero-point term above, and with no entropy or tunnelling. They are for atoms that already lie as at that end, so the supply of a reactant isn't in them. A barrier under 0.15 eV has none, nor has a path with no top between its ends, or an end that is held or that lies over a dip. The isotope ratio is from the harmonic partition functions of the modes above. An error of 0.1 eV is a factor of 18 at 125 °C, and of 6 at 400 °C.", "forward at 125 °C": {"log10_per_second": {"HSE06": 4.9, "HISS": 5.0, "r²SCAN": 5.2}, "spread_in_decades": 0.3, "rate_over_that_with_D_for_every_moving_H": 3.3}, "forward at 400 °C": {"log10_per_second": {"HSE06": 8.4, "HISS": 8.5, "r²SCAN": 8.6}, "spread_in_decades": 0.2, "rate_over_that_with_D_for_every_moving_H": 2.2}, "reverse at 125 °C": {"log10_per_second": {"HSE06": 5.1, "HISS": 4.5, "r²SCAN": 4.4}, "spread_in_decades": 0.7, "rate_over_that_with_D_for_every_moving_H": 2.4}, "reverse at 400 °C": {"log10_per_second": {"HSE06": 8.5, "HISS": 8.2, "r²SCAN": 8.1}, "spread_in_decades": 0.4, "rate_over_that_with_D_for_every_moving_H": 2.1}}, "electrons_in_HSE06": {"gap of amorphous InGa₃Zn₂O₈, eV": 2.86, "start": {"iao_charges": {"H261": -0.27, "H262": 0.37, "Ga33": 1.03, "Ga21": 0.91, "Hf161": 1.55, "O85": -0.88}, "localised orbitals over the valence edge of amorphous InGa₃Zn₂O₈": [{"eV": 5.92, "spin": "both", "filling": 0.0, "largest_shares": {"Hf161": 0.11, "Hf170": 0.04, "Hf178": 0.04, "H261": 0.04}}]}, "top": {"iao_charges": {"H261": -0.24, "H262": 0.23, "Ga33": 1.03, "Ga21": 1.07, "Hf161": 1.52, "O85": -0.95}, "localised orbitals over the valence edge of amorphous InGa₃Zn₂O₈": [{"eV": 0.02, "spin": "both", "filling": 1.0, "largest_shares": {"H261": 0.14, "O85": 0.11, "O76": 0.08, "O114": 0.05}}, {"eV": 5.91, "spin": "both", "filling": 0.0, "largest_shares": {"Hf161": 0.12, "H261": 0.04, "Hf170": 0.04, "O137": 0.03}}]}, "end": {"iao_charges": {"H261": 0.09, "H262": 0.0, "Ga33": 1.03, "Ga21": 1.04, "Hf161": 1.52, "O85": -1.05}}}, "ends_in_HSE06": {"start": [{"atom": "H261", "bonds_angstrom": {"Ga21": 1.726, "Hf161": 2.2}, "bond_angles_degrees": [152.3]}, {"atom": "H262", "bonds_angstrom": {"O85": 0.976}}, {"atom": "Ga33", "bonds_angstrom": {"O209": 1.836, "O114": 1.851, "O197": 1.871, "O79": 1.88}, "bond_angles_degrees": [89.2, 92.9, 104.3, 120.5, 123.9, 127.2]}, {"atom": "Ga21", "bonds_angstrom": {"H261": 1.726, "O251": 1.895, "O197": 1.901, "O85": 1.939, "O227": 1.94}}, {"atom": "Hf161", "bonds_angstrom": {"O137": 2.001, "O72": 2.062, "O114": 2.068, "O229": 2.097, "O210": 2.128, "H261": 2.2}}, {"atom": "O85", "bonds_angstrom": {"H262": 0.976, "Ga21": 1.939, "Zn41": 2.116, "Zn57": 2.159}, "bond_angles_degrees": [87.1, 90.8, 101.3, 105.3, 131.2, 135.1]}], "end": [{"atom": "H261", "bonds_angstrom": {"H262": 0.76}}, {"atom": "H262", "bonds_angstrom": {"H261": 0.76, "Hf161": 2.152}, "bond_angles_degrees": [87.7]}, {"atom": "Ga33", "bonds_angstrom": {"O209": 1.836, "O114": 1.84, "O79": 1.86, "O197": 1.866}, "bond_angles_degrees": [91.0, 94.2, 105.6, 115.2, 126.7, 127.2]}, {"atom": "Ga21", "bonds_angstrom": {"O85": 1.782, "O197": 1.841, "O227": 1.848, "O251": 1.875}, "bond_angles_degrees": [88.5, 95.6, 106.8, 110.4, 120.5, 127.0]}, {"atom": "Hf161", "bonds_angstrom": {"O137": 1.978, "O229": 2.013, "O114": 2.056, "O72": 2.095, "H262": 2.152, "O210": 2.206, "O85": 2.759}}, {"atom": "O85", "bonds_angstrom": {"Ga21": 1.782, "Zn41": 2.02, "Zn57": 2.047, "Hf161": 2.759}, "bond_angles_degrees": [97.1, 100.8, 107.9, 110.1, 121.0, 121.5]}]}, "near_atoms_in_HSE06_angstrom": {"start": {"H262": [0.62, -0.63, 0.78], "H261": [-0.05, 0.63, -0.75], "O85": [0.5, -1.45, 0.26], "Ga21": [0.58, -0.77, -1.55], "Zn41": [-1.59, -1.65, -0.01], "O72": [1.59, 0.91, 1.3], "Hf161": [-0.03, 2.12, 0.87], "O229": [-1.03, 0.7, 2.04], "O114": [0.94, 2.84, -0.8], "O251": [-0.91, -0.88, -2.73], "O76": [-2.78, -0.36, -0.8], "O197": [1.37, 0.33, -2.88], "Zn57": [1.99, -2.46, 1.46], "Zn60": [3.15, 0.79, 0.13], "Ga19": [-2.38, 0.25, -2.48], "Hf146": [-0.93, -1.04, 3.24], "Ga33": [1.29, 2.16, -2.49], "O73": [0.92, -1.88, 2.92], "O227": [1.02, -2.59, -2.02], "O104": [-2.26, 2.07, -2.31], "Zn55": [-3.87, 0.55, 0.41], "O210": [-1.74, 3.11, 1.66], "O137": [0.9, 3.35, 2.15], "In26": [-0.8, -3.03, -3.0], "Ga29": [0.23, -0.04, -4.4], "O259": [3.7, 2.55, -0.62], "O209": [0.14, 3.4, -3.2], "Zn51": [0.21, 4.6, -1.56], "O79": [2.94, 2.51, -3.34], "O63": [-4.56, 2.24, -0.31], "Zn58": [4.4, 1.71, -2.2], "O193": [3.02, -3.99, 2.38], "Ga30": [2.79, 2.16, -5.14]}, "top, those over 0.1 Å from the start": {"H262": [0.0, 0.0, 0.0], "H261": [-0.46, 0.76, -0.39], "O85": [0.43, -1.17, 0.03], "Ga21": [0.72, -1.08, -1.75], "O72": [1.61, 1.04, 1.37], "Hf161": [-0.04, 2.19, 0.97], "O229": [-1.03, 0.78, 2.13], "O76": [-2.87, -0.45, -0.87], "Zn57": [1.95, -2.21, 1.34], "O73": [0.95, -1.79, 2.86], "O227": [1.0, -2.86, -2.1], "O137": [0.9, 3.47, 2.21], "In26": [-0.89, -3.14, -3.01]}, "end, those over 0.1 Å from the start": {"H262": [-1.64, 1.3, -0.11], "H261": [-1.45, 1.84, -0.61], "O85": [0.27, -0.65, -0.06], "Ga21": [0.6, -0.9, -1.79], "Zn41": [-1.58, -1.46, -0.04], "O72": [1.83, 0.79, 1.43], "Hf161": [0.09, 1.89, 1.02], "O229": [-0.97, 0.6, 2.15], "O114": [0.83, 2.52, -0.79], "O76": [-2.96, -0.34, -0.87], "O197": [1.3, 0.33, -2.97], "Zn57": [1.77, -1.44, 1.08], "Zn60": [3.3, 0.92, 0.14], "Ga19": [-2.49, 0.24, -2.55], "Hf146": [-0.85, -1.15, 3.25], "O73": [1.01, -1.84, 2.77], "O227": [0.93, -2.71, -2.01], "O104": [-2.34, 2.06, -2.41], "Zn55": [-3.98, 0.62, 0.41], "O210": [-1.64, 3.03, 1.78], "O137": [1.02, 3.19, 2.18], "In26": [-0.95, -3.06, -2.95], "Ga29": [0.18, 0.01, -4.54], "O259": [3.72, 2.66, -0.63], "Zn51": [0.15, 4.45, -1.46], "O63": [-4.54, 2.37, -0.28], "O193": [3.07, -4.14, 2.46]}}, "run_times": ["r²SCAN relaxation in our DFT code (260 atoms): 227 s on 16 vCPUs (AMD EPYC).", "r²SCAN single point with a search for lower states in our DFT code, 4 runs (260 to 261 atoms): 180 to 317 s each on 32 vCPUs (AMD EPYC, Intel Xeon).", "sketches of the reaction's routes from a model of springs: 4 s on 2 vCPUs (AMD EPYC).", "searches for saddles and their ends with a learned potential, and not DFT (261 atoms): 56 s on one shared H100.", "r²SCAN single point in our DFT code, 3 runs (261 atoms): 119 to 135 s each on 16 vCPUs (AMD EPYC).", "r²SCAN relaxation of a reaction's end in our DFT code, 6 runs (261 atoms): 275 to 418 s each on 16 vCPUs (AMD EPYC, Intel Xeon).", "r²SCAN elastic band in our DFT code (261 atoms): 1,075 s on 32 vCPUs (Intel Xeon).", "HSE06 relaxation in our DFT code (260 atoms): 405 s on 32 vCPUs (AMD EPYC).", "HSE06 single point with a search for lower states in our DFT code (260 atoms): 1,134 s on 32 vCPUs (AMD EPYC).", "HSE06 relaxation of a reaction's end in our DFT code, 2 runs (261 atoms): 27 to 31 s each on one H200.", "HSE06 elastic band in our DFT code (261 atoms): 200 s on one H200.", "HSE06 single point with a search for lower states in our DFT code, 3 runs (261 atoms): 63 to 70 s each on one H200.", "HISS single point with a search for lower states in our DFT code, 3 runs (261 atoms): 78 to 91 s each on one H200.", "HISS single point with a search for lower states in our DFT code (260 atoms): 1,857 s on 32 vCPUs (Intel Xeon).", "r²SCAN displacements of hydrogen in our DFT code, 3 runs (261 atoms): 479 to 1,301 s each on 16 vCPUs (AMD EPYC, Intel Xeon)."]}